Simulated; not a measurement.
{"formula": "Rb2Ni2TeO6", "space_group": "C2/m", "property": "phonon spectrum", "method": {"name": "harmonic phonons by finite displacements in r²SCAN+U", "program": "The DFT code for the forces and phonopy 4.13 for the interpolation, with our own scripts for the force constants and sums", "known_error": "In our tests of r²SCAN on magnetic insulators, mostly with a U, the highest optical frequency at Γ, without any longitudinal shift, was typically 1% from the measured one and at worst 35% (17 crystals), and the entropy, which lacks the spins' part, up to 22% too low (4)."}, "notes": ["The force constants are from frozen waves at 6 distinct wavevectors, on a superlattice that is at least 10 Å across.", "The LO–TO splitting is from Born charges and ε∞ found by perturbation theory with PBEsol+U, on the crystal as relaxed in PBEsol+U, with a U of 6.2 eV on Ni, so the longitudinal modes and the highest frequency are less sure than the rest.", "The optical frequencies at Γ are without the shift of the longitudinal modes.", "The sums over the modes are given whether or not the crystal survives to each temperature, and leave out anharmonicity, thermal expansion and the spins' part.", "An instability between the calculated wavevectors could be missed, as could a weak one to a uniform strain.", "The Debye temperature is that of a Debye spectrum with the same mean frequency, and can lie far from the usual one, which rests on the sound waves.", "The dispersion's lines are in the reciprocal axes of the conventional cell, and run from Γ up to the wave that doubles the primitive cell. A point with * is interpolated, which is least sure for the lowest branches, and can make a real mode imaginary. At ζ = 0 the longitudinal modes have their shift for that direction.", "Wavevectors q are in the reciprocal axes of the conventional cell. After ≡ comes the shortest equivalent one.", "The values leave out spin–orbit coupling.", "The remaining notes are on the crystal's structure and ground state.", "In our tests on oxides of divalent Mn or Ni, the gap in r²SCAN with a U was mostly too narrow, by up to 1.8 eV.", "r²SCAN+U can choose the wrong magnetic order, or give one to a crystal that really has none."], "structure": {"cell": {"a": 5.337, "b": 9.223, "c": 6.821, "beta": 108.46}, "sites": [["Rb", "4g", 0, 0.171, 0], ["Ni", "4h", 0, 0.3336, 0.5], ["Te", "2c", 0, 0, 0.5], ["O", "4i", 0.2469, 0, 0.3416], ["O", "8j", 0.218, 0.1553, 0.6627]], "relaxed_in": "r²SCAN+U (U = 2.4 eV on Ni)", "starting_structure": "a calculated one from the Alexandria database"}, "values": {"has_imaginary_modes": false, "highest_frequency_cm-1": 657, "optical_frequencies_at_gamma_cm-1": [61, 86, 90, 146, 154, 161, 177, 180, 235, 244, 266, 278, 284, 308, 310, 311, 327, 385, 394, 440, 450, 453, 460, 485, 549, 552, 584, 606, 611, 643], "highest_longitudinal_frequency_at_gamma_cm-1": 657, "frequencies_at_zone_boundary_cm-1": {"q = (1, 0, 0) ≡ (0, 1, 0)": [24, 80, 100, 101, 128, 135, 141, 144, 162, 179, 182, 190, 215, 241, 262, 277, 296, 300, 357, 366, 374, 411, 431, 433, 445, 504, 514, 561, 572, 578, 607, 644, 647], "q = (1, 0, 1/2) ≡ (0, 1, 1/2)": [31, 99, 101, 104, 110, 129, 131, 159, 168, 175, 180, 191, 217, 241, 262, 280, 292, 302, 357, 359, 371, 412, 432, 436, 447, 501, 509, 562, 564, 598, 612, 625, 645], "q = (1/2, 1/2, 0)": [37, 79, 90, 101, 130, 142, 142, 154, 159, 177, 179, 186, 208, 240, 276, 278, 293, 308, 336, 372, 376, 416, 424, 443, 445, 502, 510, 564, 568, 589, 612, 629, 644], "q = (0, 0, 1/2)": [38, 49, 49, 70, 93, 109, 146, 152, 163, 176, 179, 235, 244, 267, 277, 286, 307, 307, 311, 329, 386, 393, 450, 451, 460, 464, 488, 552, 555, 604, 608, 642, 644], "q = (1/2, 1/2, 1/2)": [44, 83, 99, 100, 131, 133, 137, 154, 160, 178, 180, 186, 208, 241, 276, 279, 292, 308, 333, 368, 375, 413, 425, 434, 458, 506, 507, 564, 568, 583, 611, 634, 645]}, "dispersion_cm-1": {"(ζ, 0, 0)": {"ζ = 0": [0, 0, 0, 66, 86, 90, 146, 155, 161, 177, 180, 235, 244, 278, 282, 284, 308, 310, 311, 334, 394, 433, 450, 453, 460, 485, 491, 549, 553, 586, 611, 643, 644], "ζ = 1/2*": [39, 79, 95, 103, 134, 139, 146, 152, 160, 170, 173, 179, 211, 254, 267, 280, 297, 301, 350, 371, 379, 408, 414, 435, 453, 502, 514, 559, 577, 582, 614, 629, 645], "ζ = 1": [24, 80, 100, 101, 128, 135, 141, 144, 162, 179, 182, 190, 215, 241, 262, 277, 296, 300, 357, 366, 374, 411, 431, 433, 445, 504, 514, 561, 572, 578, 607, 644, 647]}, "(0, ζ, 0)": {"ζ = 0": [0, 0, 0, 61, 90, 91, 146, 154, 161, 177, 180, 235, 244, 266, 284, 289, 308, 310, 323, 327, 385, 440, 445, 453, 460, 485, 501, 549, 553, 584, 606, 643, 658], "ζ = 1/2*": [29, 45, 81, 83, 96, 131, 142, 148, 158, 174, 178, 220, 220, 251, 278, 287, 296, 303, 345, 351, 398, 401, 430, 452, 458, 492, 512, 557, 560, 582, 606, 642, 654], "ζ = 1": [24, 80, 100, 101, 128, 135, 141, 144, 162, 179, 182, 190, 215, 241, 262, 277, 296, 300, 357, 366, 374, 411, 431, 433, 445, 504, 514, 561, 572, 578, 607, 644, 647]}, "(0, 0, ζ)": {"ζ = 0": [0, 0, 0, 61, 86, 90, 146, 161, 176, 177, 192, 235, 244, 266, 278, 284, 308, 310, 311, 328, 385, 394, 450, 453, 460, 460, 485, 549, 553, 606, 611, 637, 643], "ζ = 1/4*": [23, 31, 57, 67, 80, 92, 146, 162, 172, 177, 183, 235, 244, 267, 278, 285, 308, 309, 311, 328, 386, 393, 450, 452, 460, 462, 487, 551, 554, 605, 610, 639, 644], "ζ = 1/2": [38, 49, 49, 70, 93, 109, 146, 152, 163, 176, 179, 235, 244, 267, 277, 286, 307, 307, 311, 329, 386, 393, 450, 451, 460, 464, 488, 552, 555, 604, 608, 642, 644]}}, "density_of_states": {"bin_width_cm-1": 40, "percent_of_modes": [2, 4, 9, 10, 10, 4, 7, 9, 4, 5, 8, 5, 6, 2, 6, 6, 3]}, "mean_frequency_cm-1": 321, "mean_frequency_by_element_cm-1": {"Rb": 110, "Ni": 215, "Te": 252, "O": 438}, "debye_temperature_of_the_mean_frequency_K": 615, "widest_gap_cm-1": 34, "branch_groups": [{"branches": 27, "range_cm-1": [0, 515], "kinetic_energy_percent": {"O": 46, "Rb": 22, "Ni": 22}}, {"branches": 6, "range_cm-1": [549, 657], "kinetic_energy_percent": {"O": 93}}], "zero_point_energy_meV_per_atom": 59.6, "vibrational_free_energy_meV_per_atom": {"50 K": 59, "100 K": 57, "200 K": 46, "298 K": 27, "600 K": -69, "1000 K": -252}, "vibrational_entropy_J_per_K_mol_atoms": {"50 K": 2.1, "100 K": 6.3, "200 K": 15.0, "298 K": 22.2, "600 K": 37.6, "1000 K": 49.8}, "isochoric_heat_capacity_J_per_K_mol_atoms": {"50 K": 3.8, "100 K": 9.0, "200 K": 16.2, "298 K": 19.9, "600 K": 23.4, "1000 K": 24.4}, "isochoric_specific_heat_at_298_K_J_per_g_K": 0.427, "mean_on_site_force_constant_N_per_m": {"Rb": 72, "Ni": 183, "Te": 694, "O": 199}, "rms_displacement_along_one_axis_at_298_K_Å": {"Rb": 0.131, "Ni": 0.074, "Te": 0.062, "O": 0.081}, "rms_displacement_along_one_axis_at_0_K_Å": {"Rb": 0.049, "Ni": 0.04, "Te": 0.029, "O": 0.054}, "rms_displacement_by_axis_at_298_K_Å": {"Rb": {"a": 0.156, "b": 0.13, "c": 0.105}, "Ni": {"a": 0.07, "b": 0.066, "c": 0.084}, "Te": {"a": 0.06, "b": 0.055, "c": 0.069}, "O": {"a": 0.08, "b": 0.077, "c": 0.086}}}, "ground_state": {"method": "r²SCAN+U", "program": "dft", "energy_above_hull_meV_per_atom": 0, "magnetic_order": "antiferromagnetic"}, "notes_on_the_results": {"notes": ["The zone's boundary is listed only where a wave doubles the cell. The softest mode there has 98% of its kinetic energy on Rb, and moves the atoms mostly along a. Rb moves furthest.", "The forces are those of its calculated antiferromagnetic order at 0 K."]}, "run_times": {"this_property": ["r²SCAN+U single point, 90 runs (spin-polarised): from 18 s (22 atoms, 64 k-points) to 2.4 min (44 atoms, 32 k-points) on 16 vCPUs, summing to 89 min.", "PBEsol+U single point (22 atoms, 30 k-points, spin-polarised): 27 s on 4 vCPUs (Intel Xeon).", "PBEsol+U single point (22 atoms, 128 k-points, spin-polarised): 19 s on 16 vCPUs (Intel Xeon).", "PBEsol+U relaxation (22 atoms, 30 k-points, spin-polarised, 6 steps): 13 s on 16 vCPUs (Intel Xeon).", "PBEsol+U single point with band energies, 2 runs (22 atoms, 128 k-points, spin-polarised): 23 s (bands at 30 k-points) and 43 s (bands at 90 k-points) on 16 vCPUs (Intel Xeon).", "PBEsol+U DFPT permittivity and Born charges with their ground state (22 atoms, 54 k-points, further k-points of its own for the field's response, spin-polarised): 71 s on 16 vCPUs (Intel Xeon).", "phonopy, phonon spectrum and thermal properties from given force constants (11 atoms): 8 s on 4 vCPUs (Intel Xeon).", "phonopy, phonon density of states from given force constants (11 atoms): 4 s on 4 vCPUs (Intel Xeon).", "phonopy, phonon dispersion from given force constants (11 atoms): 1 s on 4 vCPUs (Intel Xeon).", "Together these used 24 vCPU-hours."]}}